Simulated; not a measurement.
{"material": "amorphous Ge₄₈S₅₂", "family": "infrared chalcogenide glasses", "design": {"base": "S", "second": "Ge", "second_percent": 48, "third": null, "third_percent": 0, "fourth": null, "fourth_percent": 0}, "nominal_atomic_percent": {"Ge": 48.0, "S": 52.0}, "method": "One cell of this glass, which learned potentials quenched from the melt and DFT then relaxed. One cell's values scatter about the glass's. The melts were cooled under a load, which was chosen to bring six trial glasses near their measured densities. So fast a quench leaves more disorder than a real glass has, and the composition may really crystallise or unmix. VASP then calculated the cells in r²SCAN+rVV10 at one k-point, without spin. A cell counts as relaxed if no force is over 0.15 eV/Å. A learned potential proposes how the ions follow a strain or a field, and directions in which it slides are pinned. That can leave one cell's modulus a fifth too high. The moduli are Voigt's averages, an upper bound. Neighbours are counted within 0.4 Å of the sum of their covalent radii but not across four-membered rings, and their means are over the atoms. The mean bond length averages each kind of bond's median. The formation energy is from the elements' crystals and molecules, whose runs had their own cutoff and k-meshes, with no correction. The electrons' responses are plain r²SCAN's. The spectrum is of independent electrons on a finer mesh, with the empty bands raised by HSE06's shift. Tauc's line is fitted where α is 100,000 to 400,000 per cm. The index is at 1550 nm, from that spectrum alone. The index leaves out the defects' absorption, below the Tauc gap or under 0.25 eV in r²SCAN. A nearly gapless cell's index can be a fifth from the others'.", "check_against_measurements": {"summary": "Against measurements on chalcogenide films and glasses, this method's mean error, and its root-mean-square error in a change, were: density 3% low and 4% (32 cases, and 1 with no value); Young's modulus 14% low and 20% (32 cases); index 7% high and 11% (18 cases); dielectric constant κ 4% high and 24% (8 cases, and 2 with no value); Tauc gap 22% low and 29% (27 cases). Over amorphous materials of all sorts, they were 1% high and 2% for 50 bond lengths, and 1% high and 13% for 53 coordination numbers. Between like materials the Tauc gap did no better than predicting no change. There were too few cases to judge dielectric constant κ. No formation energy or thermal conductivity was compared.", "properties": {"density": {"bar": "met", "least_change_taken_as_resolved": "10%"}, "Young's modulus": {"bar": "missed, with an error in a change of 20%, against a bar of 13% and 44% for predicting no change", "least_change_taken_as_resolved": "22%"}, "refractive index": {"bar": "missed, with an error in a change of 11%, against a bar of 3.5% and 22% for predicting no change", "least_change_taken_as_resolved": "13%"}, "mean bond length": {"bar": "missed, with an error in a change of 2.7% among films, against a bar of 2% and 22% for predicting no change", "least_change_taken_as_resolved": "4%"}, "mean coordination number": {"bar": "missed, with an error in a change of 13% (15% among films), against a bar of 10% and 69% for predicting no change", "least_change_taken_as_resolved": "17%"}}, "failed": {"Tauc gap, between like materials": "an error in a change of 29%, against a bar of 9% and 24% for predicting no change"}}, "atoms_in_the_cell": {"Ge": 48, "S": 52}, "density_g_per_cm3": 3.64, "youngs_modulus_gpa": 31.718, "mean_coordination": 3.0, "mean_bond_length_angstrom": 2.361, "formation_energy_ev_per_atom": -0.171, "static_dielectric_constant": 19.259, "refractive_index": 3.147, "tauc_gap_ev": 0.746, "bulk_modulus_gpa": 23.733, "shear_modulus_gpa": 12.416, "electronic_dielectric_constant": 9.573, "hse06_gap_between_levels_at_gamma_ev": 0.614, "failures": [], "structure_from_the_learned_potential": {"cubic_cell_side_angstrom": 13.366, "positions_angstrom": {"Ge": [[3.009, 9.717, 2.11], [1.306, 12.839, 9.004], [5.131, 7.296, 0.746], [5.779, 1.765, 4.707], [9.732, 6.02, 7.97], [11.968, 0.171, 10.646], [10.338, 8.453, 4.286], [1.863, 4.256, 9.309], [7.905, 0.635, 2.174], [8.404, 10.479, 1.941], [10.065, 9.578, 8.611], [5.892, 7.947, 4.932], [9.25, 11.626, 7.45], [11.282, 6.154, 4.761], [0.494, 5.509, 4.239], [7.092, 4.754, 5.489], [4.278, 2.074, 0.44], [2.614, 2.527, 5.823], [5.809, 0.354, 8.748], [1.287, 6.224, 10.801], [0.669, 11.172, 3.817], [10.476, 0.102, 4.175], [4.217, 2.708, 2.93], [3.303, 7.318, 12.023], [10.304, 2.958, 1.29], [1.62, 5.028, 0.679], [4.95, 11.758, 11.218], [2.604, 9.24, 5.659], [0.099, 1.895, 3.463], [5.334, 11.743, 3.884], [12.984, 11.772, 12.132], [4.029, 6.945, 8.136], [0.179, 1.495, 1.031], [11.856, 6.818, 0.254], [12.109, 8.995, 7.37], [1.917, 10.58, 12.138], [8.201, 8.853, 5.479], [9.732, 1.39, 10.392], [0.897, 9.366, 8.629], [8.189, 10.666, 12.569], [10.801, 0.228, 7.083], [4.962, 4.245, 11.115], [8.318, 4.894, 10.385], [5.067, 6.259, 3.098], [8.373, 5.868, 12.863], [13.313, 2.656, 8.53], [8.239, 12.783, 11.065], [9.918, 9.424, 11.231]], "S": [[6.249, 9.98, 11.586], [5.954, 13.102, 1.855], [13.272, 5.219, 12.314], [4.216, 12.024, 9.12], [10.08, 5.249, 1.143], [4.767, 9.579, 6.041], [9.681, 12.615, 1.914], [0.222, 12.617, 0.809], [6.694, 3.306, 10.133], [8.274, 2.251, 0.666], [9.348, 4.928, 5.878], [2.261, 8.244, 3.672], [3.36, 12.195, 12.712], [1.288, 1.112, 7.313], [3.422, 4.764, 3.709], [1.583, 11.153, 5.99], [11.801, 2.178, 13.208], [13.215, 4.817, 2.152], [2.486, 1.363, 3.717], [11.591, 9.997, 5.383], [10.035, 3.482, 11.119], [10.17, 7.161, 11.771], [7.564, 11.989, 8.996], [2.943, 11.774, 2.887], [12.081, 12.321, 8.736], [10.337, 9.139, 2.17], [8.498, 8.102, 7.741], [13.249, 7.773, 10.056], [5.072, 4.256, 13.337], [12.921, 13.257, 4.365], [1.887, 2.691, 0.174], [0.289, 3.363, 5.254], [1.777, 7.752, 7.089], [9.452, 1.697, 8.23], [6.043, 6.4, 6.612], [4.959, 13.317, 5.673], [7.988, 1.486, 4.221], [0.511, 1.37, 10.517], [5.104, 9.449, 1.59], [10.946, 2.425, 3.4], [4.979, 6.428, 10.583], [6.243, 3.013, 6.525], [3.135, 9.264, 10.748], [11.839, 6.705, 6.971], [6.169, 0.324, 11.388], [6.936, 4.943, 3.288], [1.49, 9.198, 0.547], [3.266, 4.854, 7.674], [11.623, 10.084, 12.63], [7.937, 11.058, 5.656], [7.408, 7.568, 0.639], [3.269, 2.951, 10.53]]}}, "structure_relaxed_by_dft": {"cubic_cell_side_angstrom": 13.297, "positions_angstrom": {"Ge": [[2.973, 9.679, 2.122], [1.532, 12.774, 9.125], [5.193, 7.337, 0.635], [5.771, 1.735, 4.646], [9.546, 5.93, 7.872], [11.912, 0.188, 10.579], [10.227, 8.363, 4.252], [1.704, 4.201, 9.129], [7.927, 0.592, 2.175], [8.395, 10.449, 2.004], [10.0, 9.54, 8.546], [5.84, 7.837, 4.906], [9.234, 11.608, 7.371], [11.218, 6.104, 4.828], [0.508, 5.461, 4.426], [7.094, 4.694, 5.392], [4.335, 2.067, 0.415], [2.661, 2.436, 5.912], [5.868, 0.366, 8.641], [1.187, 6.195, 10.648], [0.59, 11.169, 3.818], [10.625, 0.017, 4.215], [4.244, 2.774, 2.9], [3.129, 7.271, 11.942], [10.283, 2.972, 1.323], [1.666, 4.933, 0.684], [4.869, 11.719, 11.119], [2.531, 9.186, 5.666], [0.128, 2.166, 3.354], [5.247, 11.651, 3.837], [12.845, 11.708, 12.075], [4.007, 6.884, 8.07], [0.18, 1.423, 1.012], [11.861, 6.811, 0.179], [12.059, 8.92, 7.371], [1.826, 10.53, 12.054], [8.092, 8.856, 5.389], [9.707, 1.415, 10.396], [0.84, 9.414, 8.736], [8.04, 10.558, 12.578], [10.764, 0.352, 7.101], [4.904, 4.233, 10.941], [8.259, 4.926, 10.414], [5.12, 6.252, 2.991], [8.41, 5.875, 12.923], [13.22, 2.479, 8.333], [8.214, 12.725, 11.084], [9.774, 9.349, 11.172]], "S": [[6.084, 9.902, 11.545], [5.976, 12.997, 1.79], [13.18, 5.141, 12.276], [4.206, 11.969, 8.977], [10.158, 5.258, 1.268], [4.723, 9.495, 5.983], [9.701, 12.524, 1.875], [0.231, 12.488, 0.819], [6.673, 3.361, 9.915], [8.237, 2.283, 0.718], [9.391, 4.754, 5.785], [2.154, 8.2, 3.671], [3.241, 12.206, 12.563], [1.374, 0.87, 7.276], [3.515, 4.789, 3.751], [1.564, 11.122, 5.986], [11.728, 2.144, 13.136], [0.026, 4.512, 2.34], [2.461, 1.499, 3.632], [11.608, 9.812, 5.312], [10.025, 3.533, 11.043], [10.169, 7.062, 11.665], [7.573, 11.888, 8.978], [2.889, 11.757, 2.855], [11.952, 12.269, 8.69], [10.368, 9.129, 2.172], [8.402, 8.119, 7.63], [13.017, 7.78, 10.034], [5.07, 4.25, 13.169], [12.981, 0.023, 4.365], [1.895, 2.603, 0.094], [0.322, 3.313, 5.431], [1.714, 7.779, 7.198], [9.254, 1.686, 8.244], [6.096, 6.291, 6.606], [4.831, 13.27, 5.603], [7.961, 1.403, 4.246], [0.485, 1.412, 10.47], [5.101, 9.431, 1.703], [10.91, 2.434, 3.434], [4.879, 6.426, 10.453], [6.231, 2.975, 6.468], [2.969, 9.227, 10.586], [11.731, 6.583, 7.088], [6.102, 0.347, 11.275], [6.988, 4.91, 3.196], [1.43, 9.174, 0.566], [3.103, 4.845, 7.489], [11.474, 10.03, 12.579], [7.911, 11.073, 5.564], [7.515, 7.653, 0.689], [3.233, 2.924, 10.342]]}}, "run_times": ["melt and quench on a learned NEP in LAMMPS, and an anneal on PET-MAD-S 1.6, 6 runs (100 atoms): 1,173 to 1,345 s each on 4 vCPUs (AMD EPYC).", "r²SCAN+rVV10 relaxation in VASP, 6 runs (100 atoms): 387 to 1,064 s each on 16 vCPUs (AMD EPYC, Intel Xeon).", "r²SCAN response to a field in VASP, 3 runs (100 atoms): 2,026 to 2,572 s each on 16 vCPUs (AMD EPYC).", "r²SCAN+rVV10 force constants in VASP, 3 runs (100 atoms): 483 to 905 s each on 16 vCPUs (AMD EPYC).", "r²SCAN+rVV10 elastic constants in VASP, 6 runs (100 atoms): 659 to 1,335 s each on 16 vCPUs (AMD EPYC, Intel Xeon).", "HSE06 levels in VASP, 4 runs (100 atoms): 108 to 222 s each on 16 vCPUs (AMD EPYC, Intel Xeon).", "r²SCAN optical spectrum in VASP, 4 runs (100 atoms): 519 to 815 s each on 16 vCPUs (AMD EPYC).", "r²SCAN response to a field in VASP, with no result: 93 s on 16 vCPUs (AMD EPYC)."]}